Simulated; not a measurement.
{"series": "Ions by the loss of OH from Hf(OH)2X2, in the gas", "what_changes": "the ligand X", "about": "These values are gathered from the members' own records, and the series may have further members that aren't given here. A pair of members is compared in the methods that have both. The methods disagree on it if two put it in opposite orders, each by more than any stated margin, and it's otherwise too close to tell if one is within that margin. Signs are counted likewise. A percentage is null where the mean size is within the margin. Agreement between methods doesn't show that they're right.", "quantities": [{"quantity": "the threshold at 0 K of dissociative attachment, with the electron on what is lost, in eV", "methods_and_checks": ["A threshold is the least energy that an electron has to bring for the parts at rest, with no barrier or resonance calculated, and a negative one means that the step gives out energy. Single points in PySCF, in a triple-zeta basis with diffuse functions (quadruple zeta for CCSD(T)), on ωB97X-D3(BJ) structures, with a shared spin–orbit shift and, unless the value is vertical, zero-point energy. A member may never have been made. Each ion has the lowest form that any start reached. Other isomers weren't searched for, and may lie lower. Thresholds of attachment aren't checked against measurements."], "members": [{"member": "e⁻ + HfCp2(OH)2 → HfCp2(OH) + OH⁻ (X = Cp)", "ωB97M-V": 3.15, "PBE0-D3(BJ)": 3.08, "r²SCAN-D4": 3.12, "B2GP-PLYP-D3(BJ)": 3.13}, {"member": "e⁻ + HfF2(OH)2 → HfF2(OH) + OH⁻ (X = F)", "ωB97M-V": 4.06, "PBE0-D3(BJ)": 3.99, "r²SCAN-D4": 3.99, "B2GP-PLYP-D3(BJ)": 4.02, "CCSD(T)": 3.99}, {"member": "e⁻ + HfCl2(OH)2 → HfCl2(OH) + OH⁻ (X = Cl)", "ωB97M-V": 4.04, "PBE0-D3(BJ)": 4.0, "r²SCAN-D4": 4.01, "B2GP-PLYP-D3(BJ)": 4.03, "CCSD(T)": 3.98}, {"member": "e⁻ + Hf(NMe2)2(OH)2 → Hf(NMe2)2(OH) + OH⁻ (X = NMe2, dimethylamido)", "ωB97M-V": 4.06, "PBE0-D3(BJ)": 3.95, "r²SCAN-D4": 3.93, "B2GP-PLYP-D3(BJ)": 4.0}], "agreement": {"margin": 0.05, "all methods": {"on_each_member's_sign": {"agree": 4, "disagree": 0}, "on_each_pair's_order": {"agree": 3, "disagree": 0, "too_close_to_tell": 3}}, "PBE0-D3(BJ) against ωB97M-V": {"on_each_member's_sign": {"agree": 4, "disagree": 0}, "on_each_pair's_order": {"agree": 3, "disagree": 0, "too_close_to_tell": 3}, "mean_difference": -0.0725, "mean_absolute_difference_as_percent_of_the_mean_size": 1.9, "mean_absolute_difference_in_changes_between_members_as_percent_of_their_mean_size": 7.6}, "r²SCAN-D4 against ωB97M-V": {"on_each_member's_sign": {"agree": 4, "disagree": 0}, "on_each_pair's_order": {"agree": 3, "disagree": 0, "too_close_to_tell": 3}, "mean_difference": -0.065, "mean_absolute_difference_as_percent_of_the_mean_size": 1.7, "mean_absolute_difference_in_changes_between_members_as_percent_of_their_mean_size": 12.4}, "B2GP-PLYP-D3(BJ) against ωB97M-V": {"on_each_member's_sign": {"agree": 4, "disagree": 0}, "on_each_pair's_order": {"agree": 3, "disagree": 0, "too_close_to_tell": 3}, "mean_difference": -0.0325, "mean_absolute_difference_as_percent_of_the_mean_size": 0.8, "mean_absolute_difference_in_changes_between_members_as_percent_of_their_mean_size": 6.2}, "CCSD(T) against ωB97M-V": {"on_each_member's_sign": {"agree": 2, "disagree": 0}, "on_each_pair's_order": {"agree": 0, "disagree": 0, "too_close_to_tell": 1}, "mean_difference": -0.065, "mean_absolute_difference_as_percent_of_the_mean_size": 1.6, "mean_absolute_difference_in_changes_between_members_as_percent_of_their_mean_size": null}}}, {"quantity": "the threshold at 0 K of dissociative ionisation, in eV", "methods_and_checks": ["A threshold is the least energy that an electron has to bring for the parts at rest, with no barrier or resonance calculated, and a negative one means that the step gives out energy. Single points in PySCF, in a triple-zeta basis with diffuse functions (quadruple zeta for CCSD(T)), on ωB97X-D3(BJ) structures, with a shared spin–orbit shift and, unless the value is vertical, zero-point energy. A member may never have been made. Each ion has the lowest form that any start reached. Other isomers weren't searched for, and may lie lower. The check that follows covers only the members that are marked as within it. On 16 measured thresholds of dissociative ionisation (of halomethanes, three hydrides and three carbonyls), ωB97M-V is off by a mean of 0.25 eV (2.1%), which passes the limit of 3% that was set beforehand, as do its trends."], "members": [{"member": "e⁻ + HfCp2(OH)2 → HfCp2(OH)⁺ + OH + 2 e⁻ (X = Cp)", "ωB97M-V": 10.31, "PBE0-D3(BJ)": 10.16, "r²SCAN-D4": 10.34, "B2GP-PLYP-D3(BJ)": 10.33}, {"member": "e⁻ + HfF2(OH)2 → HfF2(OH)⁺ + OH + 2 e⁻ (X = F)", "ωB97M-V": 13.17, "PBE0-D3(BJ)": 13.02, "r²SCAN-D4": 13.07, "B2GP-PLYP-D3(BJ)": 13.21, "CCSD(T)": 13.22}, {"member": "e⁻ + HfCl2(OH)2 → HfCl2(OH)⁺ + OH + 2 e⁻ (X = Cl)", "ωB97M-V": 13.08, "PBE0-D3(BJ)": 12.91, "r²SCAN-D4": 12.98, "B2GP-PLYP-D3(BJ)": 13.1, "CCSD(T)": 13.13}, {"member": "e⁻ + Hf(NMe2)2(OH)2 → Hf(NMe2)2(OH)⁺ + OH + 2 e⁻ (X = NMe2, dimethylamido)", "ωB97M-V": 11.31, "PBE0-D3(BJ)": 11.1, "r²SCAN-D4": 11.14, "B2GP-PLYP-D3(BJ)": 11.26}], "agreement": {"margin": 0.05, "all methods": {"on_each_member's_sign": {"agree": 4, "disagree": 0}, "on_each_pair's_order": {"agree": 6, "disagree": 0}}, "PBE0-D3(BJ) against ωB97M-V": {"on_each_member's_sign": {"agree": 4, "disagree": 0}, "on_each_pair's_order": {"agree": 6, "disagree": 0}, "mean_difference": -0.17, "mean_absolute_difference_as_percent_of_the_mean_size": 1.4, "mean_absolute_difference_in_changes_between_members_as_percent_of_their_mean_size": 1.9}, "r²SCAN-D4 against ωB97M-V": {"on_each_member's_sign": {"agree": 4, "disagree": 0}, "on_each_pair's_order": {"agree": 6, "disagree": 0}, "mean_difference": -0.085, "mean_absolute_difference_as_percent_of_the_mean_size": 0.8, "mean_absolute_difference_in_changes_between_members_as_percent_of_their_mean_size": 5.8}, "B2GP-PLYP-D3(BJ) against ωB97M-V": {"on_each_member's_sign": {"agree": 4, "disagree": 0}, "on_each_pair's_order": {"agree": 6, "disagree": 0}, "mean_difference": 0.0075, "mean_absolute_difference_as_percent_of_the_mean_size": 0.3, "mean_absolute_difference_in_changes_between_members_as_percent_of_their_mean_size": 2.6}, "CCSD(T) against ωB97M-V": {"on_each_member's_sign": {"agree": 2, "disagree": 0}, "on_each_pair's_order": {"agree": 1, "disagree": 0}, "mean_difference": 0.05, "mean_absolute_difference_as_percent_of_the_mean_size": 0.4, "mean_absolute_difference_in_changes_between_members_as_percent_of_their_mean_size": 0.0}}}, {"quantity": "the threshold at 0 K of dissociative attachment, with the electron on what remains, in eV", "methods_and_checks": ["A threshold is the least energy that an electron has to bring for the parts at rest, with no barrier or resonance calculated, and a negative one means that the step gives out energy. Single points in PySCF, in a triple-zeta basis with diffuse functions (quadruple zeta for CCSD(T)), on ωB97X-D3(BJ) structures, with a shared spin–orbit shift and, unless the value is vertical, zero-point energy. A member may never have been made. Each ion has the lowest form that any start reached. Other isomers weren't searched for, and may lie lower. Thresholds of attachment aren't checked against measurements."], "members": [{"member": "e⁻ + HfCp2(OH)2 → HfCp2(OH)⁻ + OH (X = Cp)", "ωB97M-V": 4.9, "PBE0-D3(BJ)": 4.67, "r²SCAN-D4": 4.71, "B2GP-PLYP-D3(BJ)": 4.79}, {"member": "e⁻ + HfF2(OH)2 → HfF2(OH)⁻ + OH (X = F)", "ωB97M-V": 4.82, "PBE0-D3(BJ)": 4.7, "r²SCAN-D4": 4.83, "B2GP-PLYP-D3(BJ)": 4.81, "CCSD(T)": 4.73}, {"member": "e⁻ + HfCl2(OH)2 → HfCl2(OH)⁻ + OH (X = Cl)", "ωB97M-V": 4.7, "PBE0-D3(BJ)": 4.62, "r²SCAN-D4": 4.74, "B2GP-PLYP-D3(BJ)": 4.7, "CCSD(T)": 4.59}, {"member": "e⁻ + Hf(NMe2)2(OH)2 → Hf(NMe2)2(OH)⁻ + OH (X = NMe2, dimethylamido)", "ωB97M-V": 5.5, "PBE0-D3(BJ)": 5.3, "r²SCAN-D4": 5.36, "B2GP-PLYP-D3(BJ)": 5.45}], "agreement": {"margin": 0.05, "all methods": {"on_each_member's_sign": {"agree": 4, "disagree": 0}, "on_each_pair's_order": {"agree": 4, "disagree": 1, "too_close_to_tell": 1}}, "PBE0-D3(BJ) against ωB97M-V": {"on_each_member's_sign": {"agree": 4, "disagree": 0}, "on_each_pair's_order": {"agree": 4, "disagree": 0, "too_close_to_tell": 2}, "mean_difference": -0.158, "mean_absolute_difference_as_percent_of_the_mean_size": 3.2, "mean_absolute_difference_in_changes_between_members_as_percent_of_their_mean_size": 21.4}, "r²SCAN-D4 against ωB97M-V": {"on_each_member's_sign": {"agree": 4, "disagree": 0}, "on_each_pair's_order": {"agree": 4, "disagree": 1, "too_close_to_tell": 1}, "mean_difference": -0.07, "mean_absolute_difference_as_percent_of_the_mean_size": 1.9, "mean_absolute_difference_in_changes_between_members_as_percent_of_their_mean_size": 33.9}, "B2GP-PLYP-D3(BJ) against ωB97M-V": {"on_each_member's_sign": {"agree": 4, "disagree": 0}, "on_each_pair's_order": {"agree": 5, "disagree": 0, "too_close_to_tell": 1}, "mean_difference": -0.0425, "mean_absolute_difference_as_percent_of_the_mean_size": 0.9, "mean_absolute_difference_in_changes_between_members_as_percent_of_their_mean_size": 14.9}, "CCSD(T) against ωB97M-V": {"on_each_member's_sign": {"agree": 2, "disagree": 0}, "on_each_pair's_order": {"agree": 1, "disagree": 0}, "mean_difference": -0.1, "mean_absolute_difference_as_percent_of_the_mean_size": 2.1, "mean_absolute_difference_in_changes_between_members_as_percent_of_their_mean_size": 16.7}}}]}